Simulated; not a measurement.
{"formula": "FrRa2Zn2F9", "space_group": "R3m", "property": "orbital make-up of the electronic states", "method": {"name": "r²SCAN, with Löwdin's projections of the states", "program": "our DFT code", "known_error": "In our tests on 61 crystals, our DFT code and VASP agreed within 0.05 eV on a centre and 1 point on a share nine times in ten, but another choice of orbitals often changes a share by 10 to 60% of itself, and typically moves a centre by 0.1 eV, or by 0.3 for an early metal's d and 0.7 for a metal's p."}, "notes": ["Our DFT code projects the states on free atoms' orbitals, made orthogonal by Löwdin's method, and our own script averages over energy, so counts and shares are approximate.", "A shell's centre is the mean energy of the middle 80% of its filled states, over all its element's atoms, and its marks are the means around their 10% and 90% points. Its count includes its share of the bonds, so a formally empty shell has one too.", "What a shell has below the lowest energy that is counted, as in the 2s bands of N, O and F, is left out, so its count can be short.", "In our tests against measurement (in arXiv:1505.05245 and arXiv:2007.11150), r²SCAN put the d states of Zn and Cd 1.6 to 3.2 eV too high.", "Energies are from the valence-band top, and states are counted down to −12 eV, or −17 for Zn 3d. A shell may have gaps between its marks, so its centre is a mean and needn't be a level. Weight in a distant band can pull a mark far out, and the centre too.", "The shares of the highest filled and the lowest empty state are means over any states that are degenerate with them. Those within 0.3 eV can differ, since a flatter band nearby can outweigh that state.", "The empty d shell of Ra is projected on for the shares, and not for the counts.", "The d shell of Ra is wide enough to take in part of the neighbours' states, so its weight in the filled states can be too high.", "The values leave out spin–orbit coupling.", "The remaining notes are on the crystal's structure and ground state.", "Nearly all the compounds of Fr and Ra from which the hull is built are copies of like elements' compounds, so a missing competing phase is likelier than usual.", "The gap of a halide in r²SCAN is typically 25 to 35% too narrow, by our tests.", "With spin–orbit coupling a gap in r²SCAN is usually too narrow, so it needn't be nearer the real one than the gap without."], "caution": "Some of these results are doubtful; see the notes after them.", "values": {"filled_shells": {"Zn 3d": {"electrons_per_atom": 10.0, "centre_eV": -2.96, "lower_mark_eV": -4.2, "upper_mark_eV": -0.7}, "F 2p": {"electrons_per_atom": 5.8, "centre_eV": -1.98, "lower_mark_eV": -4.1, "upper_mark_eV": -0.7}}, "shares_within_0.3_eV_of_the_valence_band_top_percent": {"F 2p": 63, "Zn 3d": 34, "the rest": 3}, "shares_within_0.3_eV_of_the_conduction_band_bottom_percent": {"F 2p": 6, "Ra 6d": 2, "the rest": 92}, "shares_of_the_highest_filled_state_percent": {"F 2p": 64, "Zn 3d": 33, "the rest": 3}, "shares_of_the_lowest_empty_state_percent": {"F 2p": 5, "Ra 6d": 2, "the rest": 93}}, "structure": {"cell": {"a": 5.991, "c": 21.732}, "sites": [["Fr", "3a", 0, 0, 0], ["Ra", "3a", 0, 0, 0.2154], ["Ra", "3a", 0, 0, 0.4235], ["Zn", "3a", 0, 0, 0.6084], ["Zn", "3a", 0, 0, 0.825], ["F", "9b", 0.1595, 0.8405, 0.5444], ["F", "9b", 0.1652, 0.8348, 0.3173], ["F", "9b", 0.1652, 0.8348, 0.7805]], "relaxed_in": "r²SCAN", "starting_structure": "a guess, made by putting other elements into another crystal's structure, with its cell estimated from like compounds, by learned potentials and a fit to DFT's volumes"}, "ground_state": {"method": "r²SCAN", "program": "our DFT code", "energy_above_hull_meV_per_atom": 15, "magnetic_order": "none"}, "notes_on_the_results": {"notes": ["The rest of the states lies in shells that aren't named, such as most elements' outer s, or in no orbital, as between the atoms. At the conduction-band bottom it is so large that the named shells are a poor description. Most metals' empty p shells aren't projected on, so their neighbours' counts and shares take in part of that weight."]}, "run_times": {"this_property": ["Our DFT code, r²SCAN single point with density of states, 2 runs (14 atoms, 5×5×5 k-mesh, 11×11×11 k-mesh for the density of states): 51 to 61 s each on 16 vCPUs (Intel Xeon).", "Of these, the runs added for the analysis of the shells (methods run: r²SCAN) used 16 vCPU-minutes.", "Of these, the runs added for the analysis of the band edges (methods run: r²SCAN) used 14 vCPU-minutes.", "A calculation may also rest on runs that weren't added for it."]}}